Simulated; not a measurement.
{"material": "amorphous TiO₂", "defect": "Os in place of Ti", "method": "These results are calculated by density functional theory, in the hybrid HSE06 unless a key names another functional. The film is modelled by 6 periodic cells, with no surface, which were chosen from 8 for a low energy and a wide gap. First the learned potential PET-MAD-S 1.6 quenched them from the melt at about 50 K/ps, with springs to keep hot anions from pairing. r²SCAN then aged each by keeping whichever of over 100 local disturbances lowered it, and r²SCAN+rVV10 relaxed it to zero stress. Plain r²SCAN then relaxed its atoms once more. Each site is a random Ti atom of a cell. The film only relaxes about the defect, and isn't melted or annealed with it, so an impurity that was there during growth may be bonded otherwise. Our plane-wave PAW DFT code relaxed each charge at fixed volume and spin, first in r²SCAN (500 eV) from distorted starts and from the neighbouring charges' structures, and then in HSE06 (450 eV) from the best of those, at Γ. Spin–orbit coupling and zero-point motion are left out. Charged cells have Kumagai and Oba's correction, and vertical levels that of Gake et al., both in our own code, with the film's dielectric constants from perturbation theory in r²SCAN, at Γ in one to three of its cells.", "known_error": "In our tests, mostly on vacancies, H and main-group guests in oxides and nitrides, a site's thermodynamic level in HSE06 moved by 0.05 eV in VASP at the same structures (root mean square), by 0.2 in a cell four times as large, and by 0.2 with 60% more starts, which moved a mean of six sites by 0.1. Most hardly moved, and a few by 1 eV or more. Those starts moved HSE06's vertical levels by 0.4 eV, and formation energies in both HSE06 and r²SCAN by 0.2, apart from two sites in Si₃N₄. Where we compared them, HSE06's gaps of such cells lay from about 1.5 eV under measured ones (SiO₂ and AlN) to about 1 over (Nb₂O₅), so whether a level near an edge is in a real film's gap isn't settled.", "check_against_measurements": "In HSE06, eleven vertical levels in amorphous oxides were 0.9 eV from measured absorption, photoemission and detrapping energies (root mean square), which misses our bar of 0.6, though an absorption also has the attraction that these leave out. The error in a change was 1.2 eV, against 2.1 for predicting none. HSE06's thermodynamic levels in two silicate glasses failed against redox potentials in melts: under 80% of pairs were in order, and changes were worse than predicting none. A melt compensates each charge and these cells don't, and the errors follow the defect's charge, by about 1 eV for each unit.", "definitions": "A level is the Fermi level at which two relaxed charges are equal in energy, whatever barrier lies between them. A vertical level keeps the atoms of its first charge, and has no attraction between electron and hole. Each method's edges are its own highest filled and lowest empty levels of the same cell with nothing added. They can be tail states, and they and the film's own traps can lie on the miscoordinated atoms that a fast quench leaves. U is the level at which a charge gains an electron less that at which it loses one. It is given only at sites where every carrier is on or beside the defect, and the spin on the Os changes in both steps with no bond between anions made or broken, so its mean needn't be the difference of the mean levels. A carrier counts as spread if under about half of it lies in a sphere of 15 atoms' volume. So small a cell can't hold a shallow, hydrogen-like state. A state with no unpaired electron is spin-restricted. Each method has its own state of each charge, which is the lowest that it found, except that one with a spread carrier has to be 0.7 eV lower to count, and one with a carrier trapped elsewhere 0.5 eV. Charges that weren't tried can be lower, as the film itself can trap further carriers. A bond is any contact within 0.45 Å of the covalent radii's sum that no third atom bridges at over 80°. Formation energies have the Fermi level at the method's own valence edge, and exchange atoms with hcp Os and ω-Ti. They leave out what the glass itself gained, where undoing the defect shows a gain. If the Os held all the change, its formal valence would be the charge plus 4. An atom's spin or share is that in its Voronoi cell.", "charges_tried": ["+2", "+1", "0", "−1", "−2"], "site": "5 of 6", "place_angstrom": [2.67, 6.98, 1.54], "bonds_of_the_Ti_that_was_there_in_r2scan": "O at 1.85, O at 1.86, O at 1.89, O at 1.98, O at 2.04, O at 2.14 Å", "the_host_cells_atoms_by_number_of_bonds_in_r2scan": {"O": {"2": 16, "3": 49, "4": 7}, "Ti": {"5": 12, "6": 21, "7": 3}}, "structure_before_relaxing_made_from_the_r2scan_host": {"lattice_angstrom": [[10.598, 0.088, -0.123], [0.089, 10.547, -0.091], [-0.128, -0.089, 11.126]], "positions_angstrom": {"O1": [3.13, 9.48, 5.54], "O2": [3.75, 8.34, 9.42], "O3": [0.63, 1.91, 8.08], "O4": [7.34, 2.26, 3.4], "O5": [7.53, 2.37, 9.15], "O6": [6.27, 10.16, 5.37], "O7": [8.81, 9.53, 0.02], "O8": [8.12, 7.13, 4.63], "O9": [8.92, 0.26, 5.01], "O10": [9.63, 1.46, 10.42], "O11": [5.44, 4.07, 9.72], "O12": [1.95, 5.38, 2.14], "O13": [6.67, 7.08, 6.96], "O14": [5.39, 8.2, 3.67], "O15": [3.64, 4.04, 0.66], "O16": [0.79, 0.66, 3.8], "O17": [9.02, 5.43, 6.49], "O18": [6.1, 1.52, 6.97], "O19": [10.34, 7.64, 5.94], "O20": [7.91, 5.31, 10.35], "O21": [2.17, 3.1, 3.22], "O22": [5.11, 6.12, 11.08], "O23": [2.23, 6.89, 5.01], "O24": [5.13, 3.42, 3.04], "O25": [3.52, 4.98, 4.67], "O26": [7.21, 5.79, 2.03], "O27": [8.35, 9.03, 6.47], "O28": [0.64, 10.0, 6.58], "O29": [6.01, 10.56, 2.42], "O30": [3.5, 0.93, 7.66], "O31": [9.66, 4.08, 8.82], "O32": [0.9, 4.98, 6.38], "O33": [2.56, 6.31, 10.87], "O34": [4.18, 6.16, 2.51], "O35": [1.37, 2.35, 0.89], "O36": [4.38, 1.67, 1.07], "O37": [5.25, 1.43, 9.38], "O38": [9.12, 7.21, 8.45], "O39": [0.69, 5.95, 9.11], "O40": [3.6, 5.98, 8.48], "O41": [7.16, 1.04, 0.64], "O42": [3.0, 0.09, 2.86], "O43": [9.89, 7.13, 0.0], "O44": [0.43, 8.78, 4.14], "O45": [6.05, 5.76, 4.3], "O46": [0.76, 10.27, 1.14], "O47": [2.78, 3.23, 9.5], "O48": [1.81, 7.35, 7.38], "O49": [5.58, 9.85, 10.35], "O50": [8.08, 4.43, 4.51], "O51": [7.53, 10.13, 8.44], "O52": [6.28, 7.63, 9.26], "O53": [3.29, 3.84, 7.0], "O54": [4.33, 6.8, 6.23], "O55": [10.52, 4.6, 0.42], "O56": [8.95, 1.49, 7.19], "O57": [2.75, 0.55, 10.2], "O58": [6.61, 8.27, 1.22], "O59": [4.0, 8.55, 0.94], "O60": [9.91, 2.73, 2.27], "O61": [2.97, 8.24, 3.13], "O62": [1.12, 8.0, 1.58], "O63": [0.93, 8.61, 9.83], "O64": [8.27, 8.79, 3.0], "O65": [1.73, 1.91, 5.9], "O66": [6.5, 4.29, 7.0], "O67": [9.08, 0.44, 2.24], "O68": [4.9, 9.3, 7.54], "O69": [9.97, 2.68, 5.0], "O70": [6.81, 3.5, 1.24], "O71": [4.1, 1.34, 4.84], "O72": [-0.13, 4.94, 3.57], "Ti73": [7.53, 0.26, 6.55], "Ti74": [-0.62, 4.42, 5.19], "Ti75": [2.81, 5.58, 6.51], "Ti76": [0.62, 4.04, 2.14], "Ti77": [2.39, 1.54, 4.17], "Ti78": [2.83, 2.16, 11.14], "Ti79": [10.36, 1.41, 0.96], "Ti80": [6.63, 4.93, 0.08], "Ti81": [4.56, 0.14, 6.1], "Ti82": [7.0, 7.32, 3.13], "Ti83": [5.91, 1.85, 1.92], "Ti84": [4.88, 7.5, 7.9], "Ti85": [9.0, 1.65, 3.63], "Ti86": [9.2, 8.66, 4.8], "Ti87": [9.77, 5.48, 10.18], "Ti88": [9.52, 2.36, 8.8], "Ti89": [4.16, 10.36, 9.14], "Ti90": [2.43, 2.4, 7.66], "Ti91": [1.58, 8.54, 5.8], "Ti92": [3.72, 4.79, 10.17], "Ti93": [6.8, 0.66, 9.95], "Ti94": [6.84, 4.29, 3.14], "Ti95": [7.78, 9.87, 1.47], "Ti96": [1.46, 9.57, 2.8], "Ti97": [10.57, 8.75, 0.02], "Ti98": [10.46, 6.39, 7.28], "Ti99": [7.19, 5.58, 5.88], "Ti100": [4.5, 9.42, 2.48], "Ti101": [0.01, 1.09, 6.36], "Ti102": [2.07, 7.3, 9.3], "Ti103": [7.72, 8.19, 8.07], "Ti104": [3.97, 6.92, 4.31], "Ti105": [6.11, 2.94, 8.19], "Ti106": [3.55, 4.41, 2.94], "Ti107": [5.35, 7.99, 10.91], "Os108": [2.67, 6.98, 1.54]}}, "gap_in_hse06_ev": 4.22, "gap_in_r2scan_ev": 2.98, "levels": [{"charges": "+2/+1", "above_valence_edge_in_hse06_ev": 1.55, "below_conduction_edge_in_hse06_ev": 2.66, "above_valence_edge_in_r2scan_ev": 1.11}, {"charges": "+1/0", "above_valence_edge_in_hse06_ev": 2.75, "below_conduction_edge_in_hse06_ev": 1.47, "above_valence_edge_in_r2scan_ev": 2.13}, {"charges": "0/−1", "above_valence_edge_in_hse06_ev": 3.29, "below_conduction_edge_in_hse06_ev": 0.92, "above_valence_edge_in_r2scan_ev": 2.48}, {"charges": "−1/−2", "above_valence_edge_in_hse06_ev": 3.73, "below_conduction_edge_in_hse06_ev": 0.49, "above_valence_edge_in_r2scan_ev": 2.77}], "vertical_levels": [{"from_charge": "+2", "to_charge": "+1", "above_valence_edge_in_hse06_ev": 2.6, "below_conduction_edge_in_hse06_ev": 1.62}, {"from_charge": "+1", "to_charge": "+2", "above_valence_edge_in_hse06_ev": 0.59, "below_conduction_edge_in_hse06_ev": 3.63}, {"from_charge": "+1", "to_charge": "0", "above_valence_edge_in_hse06_ev": 3.49, "below_conduction_edge_in_hse06_ev": 0.73}, {"from_charge": "0", "to_charge": "+1", "above_valence_edge_in_hse06_ev": 1.95, "below_conduction_edge_in_hse06_ev": 2.26}, {"from_charge": "0", "to_charge": "−1", "above_valence_edge_in_hse06_ev": 3.98, "below_conduction_edge_in_hse06_ev": 0.24}, {"from_charge": "−1", "to_charge": "0", "above_valence_edge_in_hse06_ev": 2.5, "below_conduction_edge_in_hse06_ev": 1.71}, {"from_charge": "−2", "to_charge": "−1", "above_valence_edge_in_hse06_ev": 2.81, "below_conduction_edge_in_hse06_ev": 1.41}], "u_by_charge_in_hse06_ev": {"+1": 1.19, "0": 0.54, "−1": 0.43}, "states_in_hse06": [{"charge": "+2", "unpaired_electrons": 2, "carriers": "on or beside the defect", "lowest_of_the_charges_tried_at_fermi_levels": "below 1.55 eV", "formation_energy_in_r2scan_ev": 4.83, "correction_included_in_hse06_ev": 0.36, "bonds_of_the_added_Os": "O at 1.79, O at 1.84, O at 1.88, O at 1.88, O at 1.96, O at 2.07 Å", "atoms_with_most_spin": [{"atom": "Os108", "spin": 1.25}, {"atom": "O62", "spin": 0.23, "from_the_added_atom_angstrom": 1.9, "bonds": "Os at 1.88, Ti at 1.97, Ti at 2.08 Å"}, {"atom": "O33", "spin": 0.13, "from_the_added_atom_angstrom": 1.8, "bonds": "Os at 1.84, Ti at 2.01, Ti at 2.22 Å"}, {"atom": "O34", "spin": 0.12, "from_the_added_atom_angstrom": 2.0, "bonds": "Ti at 1.93, Os at 1.96, Ti at 2.07 Å"}], "unpaired_electrons_tried_in_either_method": [0, 2], "starts": {"HSE06": 2, "r²SCAN": 9}, "largest_force_ev_per_angstrom": 0.016, "relaxed_positions_of_atoms_that_moved_over_0.15_angstrom": {"O1": [3.12, 9.35, 5.42], "O6": [6.19, 10.15, 5.53], "O12": [1.93, 5.49, 2.24], "O18": [6.37, 1.73, 6.92], "O58": [6.45, 8.38, 1.3], "Ti81": [4.38, -0.04, 6.07]}}, {"charge": "+1", "unpaired_electrons": 3, "carriers": "on or beside the defect", "lowest_of_the_charges_tried_at_fermi_levels": "above 1.55 eV and below 2.75 eV", "formation_energy_in_r2scan_ev": 5.94, "correction_included_in_hse06_ev": 0.15, "bonds_of_the_added_Os": "O at 1.88, O at 1.90, O at 1.94, O at 1.95, O at 1.97, O at 2.01 Å", "atoms_with_most_spin": [{"atom": "Os108", "spin": 1.95}, {"atom": "O62", "spin": 0.21, "from_the_added_atom_angstrom": 1.9, "bonds": "Os at 1.88, Ti at 1.95, Ti at 2.07 Å"}, {"atom": "O33", "spin": 0.17, "from_the_added_atom_angstrom": 1.9, "bonds": "Os at 1.94, Ti at 1.95, Ti at 2.05 Å"}, {"atom": "O12", "spin": 0.17, "from_the_added_atom_angstrom": 1.9, "bonds": "Os at 1.90, Ti at 1.92, Ti at 2.05 Å"}], "other_minima": [{"uncorrected_energy_over_this_in_hse06_ev": 0.51, "unpaired_electrons": 1}], "unpaired_electrons_tried_in_either_method": [1, 3], "starts": {"HSE06": 3, "r²SCAN": 11}, "largest_force_ev_per_angstrom": 0.019, "relaxed_positions_of_atoms_that_moved_over_0.15_angstrom": {"O6": [6.18, 10.16, 5.53], "O18": [6.35, 1.73, 6.93], "O58": [6.43, 8.4, 1.3], "Ti81": [4.37, -0.02, 6.08]}}, {"charge": "0", "unpaired_electrons": 2, "carriers": "on or beside the defect", "lowest_of_the_charges_tried_at_fermi_levels": "above 2.75 eV and below 3.29 eV", "formation_energy_in_r2scan_ev": 8.07, "bonds_of_the_added_Os": "O at 1.90, O at 1.96, O at 1.98, O at 2.02, O at 2.02, O at 2.04 Å", "atoms_with_most_spin": [{"atom": "Os108", "spin": 1.41}, {"atom": "O62", "spin": 0.18, "from_the_added_atom_angstrom": 1.9, "bonds": "Os at 1.90, Ti at 1.94, Ti at 2.04 Å"}, {"atom": "O34", "spin": 0.12, "from_the_added_atom_angstrom": 2.0, "bonds": "Ti at 1.94, Os at 1.96, Ti at 2.03 Å"}], "other_minima": [{"uncorrected_energy_over_this_in_hse06_ev": 0.43, "unpaired_electrons": 0}, {"uncorrected_energy_over_this_in_hse06_ev": 0.78, "unpaired_electrons": 4, "carriers": "some trapped elsewhere in the film"}], "unpaired_electrons_tried_in_either_method": [0, 2, 4], "starts": {"HSE06": 4, "r²SCAN": 11}, "largest_force_ev_per_angstrom": 0.034, "relaxed_positions_of_atoms_that_moved_over_0.15_angstrom": {"O33": [2.51, 6.16, 10.81], "O62": [1.23, 8.06, 1.45], "Os108": [2.83, 7.03, 1.54]}}, {"charge": "−1", "unpaired_electrons": 1, "carriers": "on or beside the defect", "lowest_of_the_charges_tried_at_fermi_levels": "above 3.29 eV and below 3.73 eV", "formation_energy_in_r2scan_ev": 10.55, "correction_included_in_hse06_ev": -0.06, "bonds_of_the_added_Os": "O at 1.98, O at 2.00, O at 2.02, O at 2.04, O at 2.06, O at 2.08 Å", "atoms_with_most_spin": [{"atom": "Os108", "spin": 0.78}], "other_minima": [{"uncorrected_energy_over_this_in_hse06_ev": 0.35, "unpaired_electrons": 3, "carriers": "some trapped elsewhere in the film"}], "unpaired_electrons_tried_in_either_method": [1, 3, 5], "starts": {"HSE06": 2, "r²SCAN": 13}, "largest_force_ev_per_angstrom": 0.032, "relaxed_positions_of_atoms_that_moved_over_0.15_angstrom": {"O18": [6.24, 1.65, 6.96], "O33": [2.54, 6.16, 10.82], "O34": [4.33, 6.04, 2.47], "Ti81": [4.4, 0.05, 6.11], "Os108": [2.83, 7.08, 1.6]}}, {"charge": "−2", "unpaired_electrons": 0, "carriers": "on or beside the defect", "lowest_of_the_charges_tried_at_fermi_levels": "above 3.73 eV", "formation_energy_in_r2scan_ev": 13.32, "correction_included_in_hse06_ev": -0.04, "bonds_of_the_added_Os": "O at 2.02, O at 2.04, O at 2.06, O at 2.06, O at 2.07, O at 2.10 Å", "other_minima": [{"uncorrected_energy_over_this_in_hse06_ev": 0.03, "unpaired_electrons": 2, "carriers": "some trapped elsewhere in the film"}, {"uncorrected_energy_over_this_in_hse06_ev": 0.41, "unpaired_electrons": 4, "carriers": "some away from the defect"}], "unpaired_electrons_tried_in_either_method": [0, 2, 4], "starts": {"HSE06": 3, "r²SCAN": 11}, "largest_force_ev_per_angstrom": 0.016, "relaxed_positions_of_atoms_that_moved_over_0.15_angstrom": {"O34": [4.46, 6.03, 2.48], "O58": [6.32, 8.39, 1.33], "O59": [3.8, 8.95, 0.84], "O61": [3.05, 8.31, 3.23], "O62": [1.21, 8.12, 1.53], "Ti76": [0.77, 4.16, 2.2], "Ti107": [5.07, 7.96, 10.98], "Os108": [3.01, 7.17, 1.56]}}]}